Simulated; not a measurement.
{"formula": "IrPS", "space_group": "P2_1/c", "property": "electric field gradients and quadrupole couplings", "method": {"name": "r²SCAN", "program": "dft", "known_error": "These runs use's own PAW data, which differ from the ground state's."}, "notes": ["The gradients are for atoms at rest. Vzz is the tensor's principal value of largest size. A coupling is the size of eQVzz/h, for the isotope's tabulated quadrupole moment Q (Stone, IAEA, INDC(NDS)-0833, 2021).", "Spin–orbit coupling is left out, which can move the gradients at and beside Ir. In our tests it moved some heavy elements' by next to nothing, and Bi's in Bi₂Se₃ by over half.", "The remaining notes are on the crystal's structure and ground state.", "The gap in r²SCAN is typically 20 to 30% too narrow, by our tests."], "structure": {"cell": {"a": 5.838, "b": 5.673, "c": 5.8, "beta": 102.1}, "sites": [["Ir", "4e", 0.2428, 0.008, 0.2483], ["P", "4e", 0.1451, 0.1157, 0.8534], ["S", "4e", 0.3433, 0.6146, 0.1606]], "relaxed_in": "r²SCAN", "starting_structure": "a calculated one from the Alexandria database"}, "values": {"sites": {"Ir": {"Vzz_1e21_V_per_m2": 9.13, "asymmetry": 0.32, "Vzz_axis": "at 52° to its shortest bond (to P)", "isotope": "191Ir", "quadrupole_coupling_size_MHz": 180, "highest_NQR_line_MHz": 91.5}, "P": {"Vzz_1e21_V_per_m2": 10.8, "asymmetry": 0.05}, "S": {"Vzz_1e21_V_per_m2": 7.66, "asymmetry": 0.4, "isotope": "33S", "quadrupole_coupling_size_MHz": 12.9, "highest_NQR_line_MHz": 6.6}}}, "ground_state": {"method": "r²SCAN", "program": "dft", "energy_above_hull_meV_per_atom": 41, "magnetic_order": "none"}, "notes_on_the_results": {"notes": ["By Löwdin's projections in the DFT code, Ir's d orbitals hold 7.96 electrons, and dxy + dx²−y² − (dxz + dyz)/2 − dz² is −0.06, with z along the axis of Vzz. These counts move charge from anions to cations, so they compare only between sites with like neighbours, and to about 0.03 electron. A positive imbalance makes Vzz more positive, but uneven p orbitals, which aren't counted, often outweigh it.", "The gradient at Ir is less sure than the known error says.", "The remaining notes are on the crystal's structure and ground state.", "The crystal lies 41 meV per atom above another structure of this formula, one built by analogy with a form of IrSbS, in space group Pca2_1."]}, "run_times": {"this_property": ["r²SCAN single point with electric field gradients (12 atoms, 200 k-points): 24 s on 4 vCPUs (Intel Xeon).", "r²SCAN single point (12 atoms, 200 k-points): 20 s on 4 vCPUs (AMD EPYC).", "Together these used 2.9 vCPU-minutes."]}}